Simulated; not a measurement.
{"material": "Ta(110) on Ta₂O₅(110) (B-type pentoxide structure)", "family": "metal films on oxides and halides", "design": {"metal": "Ta(110)", "substrate": "Ta2O5(110)"}, "interface": "Ta(110) on Ta₂O₅(110) (B-type pentoxide structure)", "metal_structure": "bcc", "model": "A clean film on a clean face, at 0 K. It is strained to a common cell with at least six of its atoms to a layer, and never to a smaller one or a multiple of that, even where the two lattices match, so it usually meets the face at many different sites. The work of adhesion is the work to part them, or twice the metal's surface energy if that is less. The contact angle follows from it by the Young–Dupré equation.", "method": "r²SCAN+rVV10 with PAW at 450 eV, in the DFT code. The learned potential PET-MAD searched for the face's reconstruction and the film's placing, and DFT relaxed the lowest that it found, with the ceramic's lower half held and the film's outer layers rigid. There is no dipole correction. Each material's crystal and surface energy, and an insulator's band edges, were calculated once beforehand, and aren't among this design's timed runs.", "check_against_measurements": {"summary": "The work of adhesion was compared with published wetting, mostly read at second hand (Harding 1970, Ogino 1973, Li 1992, Gladkikh 2015, and others). Nearly all is of liquid drops, whose works were divided by 0.78, the median ratio of the liquids' measured tensions to the calculated surface energies. On 46 pairs, changes were 0.73 J/m² off, against 0.84 for predicting none, but changes of substrate alone were no better than predicting none, and Fe, Co and Ni on silica came out about 1 J/m² too low. So the least change is supported only for a change of metal. A single contact angle, fitted to all pairs, does better, at 0.60. Pairs that reacted in the laboratory were left out, though some are allowed here, such as Ti on MgO. The angle was not scored, and the height and the barrier are unchecked. Three pairs that were found later, on Y₂O₃ and BaTiO₃, were missed by 0.4 to 0.6 J/m², and leave those figures nearly as they are. Only 16 of the listed crystals were compared, so the rest are unchecked, as are films of Sb, Bi and compounds.", "properties": {"work of adhesion": {"bar": "missed, with an error in a change of 0.73 J/m² where at most 0.45 was allowed, and 73% of signs right where 80% were needed", "least_change_taken_as_resolved": "0.8 J/m²"}}, "failed": {"a work of adhesion's change between two substrates": "an error in a change of 0.68 J/m², against a bar of 0.45 and 0.60 for predicting no change"}}, "warnings": ["A barrier below about 1 eV may be no barrier at all, since r²SCAN's Fermi level stops near its own conduction edge, which lies up to 0.8 eV below HSE06's.", "There is no Hubbard U, and no spin unless the metal is a magnet, so electrons that pass to the oxide's cations are poorly described."], "work_of_adhesion_J_per_m2": 2.0, "work_to_part_J_per_m2": 2.0, "work_to_part_before_sides_relax_J_per_m2": 4.76, "work_to_part_by_PET_MAD_J_per_m2": 1.49, "given_back_as_sides_relax_J_per_m2": {"film": 0.38, "ceramic": 2.39}, "contact_angle_degrees": 108, "metal_surface_energy_J_per_m2": 2.86, "ceramic_surface_energy_mean_of_both_faces_J_per_m2": 1.43, "first_layer_above_highest_ceramic_atom_angstrom": 1.23, "first_layer_to_nearest_ceramic_atom": {"Ta–O": {"least_angstrom": 2.06, "mean_angstrom": 2.19, "film_atoms": 10, "film_atoms_near_the_least": 10, "near_means_within_angstrom": 0.35}, "Ta–Ta": {"least_angstrom": 2.63, "mean_angstrom": 3.06, "film_atoms": 10, "film_atoms_near_the_least": 4, "near_means_within_angstrom": 0.35}}, "in_the_top_angstrom_of_a_cell_of_the_bare_face": "2 O and 1 Ta", "area_angstrom2": 73.3, "film_principal_strains": [0.0007, -0.0456], "angle_as_laid_between_film_shortest_in_plane_bond_and_face_shortest_repeat_degrees": 0.0, "k_mesh": [5, 2, 1], "electron_barrier_with_HSE06_edges_eV": 0.67, "ceramic_HSE06_gap_on_its_mesh_eV": 4.79, "barrier_range_over_the_middle_atoms_eV": 0.73, "barrier_definition": "The bulk's HSE06 conduction edge, lined up on the electrostatic potential at the slab's middle atoms, less the slab's r²SCAN+rVV10 Fermi level. The range is the span of those atoms' line-ups. That span is between single sites of a thin, relaxed slab, and isn't the mean's error. In 173 test designs the innermost atoms alone moved the mean by at most about 0.25 eV.", "bulk_HSE06_and_r2SCAN_edges_seconds_on_16_CPUs": 100, "crystals": ["Ta₂O₅ is indexed in C2/c, with a = 12.782 Å, b = 4.846 Å, c = 5.512 Å, β = 104.2°, as DFT relaxed it. It started from the Crystallography Open Database's entry 1528678, of Nb2O5, which PET-MAD relaxed first."], "structure_relaxed_by_PET_MAD": {"cell_angstrom": [[5.512, 0.0, 0.0], [2.375, 13.304, 0.0], [0.0, 0.0, 28.158]], "elements": ["O", "O", "Ta", "Ta", "O", "O", "O", "O", "O", "O", "Ta", "Ta", "O", "O", "O", "O", "Ta", "Ta", "O", "O", "O", "O", "O", "O", "Ta", "Ta", "O", "O", "O", "O", "Ta", "Ta", "O", "O", "O", "O", "O", "O", "Ta", "Ta", "O", "O", "O", "O", "Ta", "Ta", "O", "O", "O", "O", "O", "O", "Ta", "Ta", "O", "O", "Ta", "Ta", "Ta", "Ta", "Ta", "Ta", "Ta", "Ta", "Ta", "Ta", "Ta", "Ta", "Ta", "Ta", "Ta", "Ta", "Ta", "Ta", "Ta", "Ta", "Ta", "Ta", "Ta", "Ta", "Ta", "Ta", "Ta", "Ta", "Ta", "Ta", "Ta", "Ta", "Ta", "Ta", "Ta", "Ta", "Ta", "Ta", "Ta", "Ta"], "positions_angstrom": [[5.238, 4.627, 5.5], [3.67, 11.279, 5.5], [5.726, 2.833, 6.097], [4.158, 9.485, 6.097], [0.276, 0.993, 5.628], [4.22, 7.646, 5.628], [2.724, 0.576, 6.55], [6.668, 7.229, 6.55], [1.899, 3.075, 6.663], [5.842, 9.727, 6.663], [5.02, 6.116, 6.748], [3.451, 12.768, 6.748], [4.558, 2.713, 7.479], [2.99, 9.365, 7.479], [3.505, 5.5, 7.644], [7.449, 12.152, 7.644], [2.895, 1.831, 7.968], [6.838, 8.483, 7.968], [6.208, 5.204, 8.106], [4.64, 11.856, 8.106], [1.092, 0.964, 8.439], [5.036, 7.617, 8.439], [3.882, 0.627, 9.082], [2.314, 7.279, 9.082], [2.202, 5.169, 9.203], [6.146, 11.821, 9.203], [2.566, 3.295, 9.241], [6.509, 9.947, 9.241], [5.338, 3.026, 10.359], [3.864, 9.645, 10.31], [5.608, 1.196, 10.138], [4.104, 7.793, 10.158], [4.007, 5.652, 10.297], [2.407, 12.293, 10.341], [1.242, 5.34, 11.004], [5.174, 11.906, 10.995], [1.617, 1.091, 11.266], [5.649, 7.78, 11.236], [4.858, 4.498, 11.582], [3.24, 11.032, 11.509], [4.378, 0.883, 11.712], [2.931, 7.459, 11.732], [3.21, 3.812, 12.175], [7.228, 10.116, 11.931], [2.853, 0.063, 12.331], [1.337, 6.829, 12.402], [5.678, 3.308, 13.068], [4.098, 9.635, 13.299], [5.177, 5.767, 13.083], [3.531, 12.213, 13.022], [2.126, 5.924, 14.099], [6.216, 12.105, 13.653], [2.014, 2.941, 13.374], [5.906, 10.138, 13.327], [2.411, 1.084, 13.989], [6.515, 8.232, 13.805], [6.562, 1.35, 15.715], [9.349, 1.503, 15.653], [7.716, 4.15, 15.632], [10.561, 3.923, 15.056], [8.743, 6.766, 15.621], [5.946, 6.657, 15.345], [9.551, 9.421, 15.4], [6.864, 9.319, 15.686], [10.644, 11.985, 15.61], [7.836, 12.012, 15.257], [7.461, 0.068, 17.932], [4.711, 0.047, 17.874], [8.476, 2.711, 17.962], [5.725, 2.772, 17.899], [9.567, 5.378, 17.866], [6.804, 5.442, 17.9], [10.544, 8.03, 17.859], [7.795, 8.049, 17.936], [11.486, 10.719, 17.926], [8.741, 10.721, 17.866], [6.591, 1.404, 20.328], [9.347, 1.404, 20.328], [7.617, 4.065, 20.328], [10.373, 4.065, 20.328], [8.643, 6.726, 20.328], [5.887, 6.726, 20.328], [9.67, 9.387, 20.328], [6.913, 9.387, 20.328], [10.696, 12.048, 20.328], [7.94, 12.048, 20.328], [7.456, 0.074, 22.658], [4.699, 0.074, 22.658], [8.482, 2.734, 22.658], [5.726, 2.734, 22.658], [9.508, 5.395, 22.658], [6.752, 5.395, 22.658], [10.534, 8.056, 22.658], [7.778, 8.056, 22.658], [11.561, 10.717, 22.658], [8.804, 10.717, 22.658]]}, "structure_relaxed_by_DFT": {"cell_angstrom": [[5.512, 0.0, 0.0], [2.375, 13.304, 0.0], [0.0, 0.0, 28.158]], "elements": ["O", "O", "Ta", "Ta", "O", "O", "O", "O", "O", "O", "Ta", "Ta", "O", "O", "O", "O", "Ta", "Ta", "O", "O", "O", "O", "O", "O", "Ta", "Ta", "O", "O", "O", "O", "Ta", "Ta", "O", "O", "O", "O", "O", "O", "Ta", "Ta", "O", "O", "O", "O", "Ta", "Ta", "O", "O", "O", "O", "O", "O", "Ta", "Ta", "O", "O", "Ta", "Ta", "Ta", "Ta", "Ta", "Ta", "Ta", "Ta", "Ta", "Ta", "Ta", "Ta", "Ta", "Ta", "Ta", "Ta", "Ta", "Ta", "Ta", "Ta", "Ta", "Ta", "Ta", "Ta", "Ta", "Ta", "Ta", "Ta", "Ta", "Ta", "Ta", "Ta", "Ta", "Ta", "Ta", "Ta", "Ta", "Ta", "Ta", "Ta"], "positions_angstrom": [[5.238, 4.627, 5.5], [3.67, 11.279, 5.5], [5.726, 2.833, 6.097], [4.158, 9.485, 6.097], [0.276, 0.993, 5.628], [4.22, 7.646, 5.628], [2.724, 0.576, 6.55], [6.668, 7.229, 6.55], [1.899, 3.075, 6.663], [5.842, 9.727, 6.663], [5.02, 6.116, 6.748], [3.451, 12.768, 6.748], [4.558, 2.713, 7.479], [2.99, 9.365, 7.479], [3.505, 5.5, 7.644], [7.449, 12.152, 7.644], [2.895, 1.831, 7.968], [6.838, 8.483, 7.968], [6.208, 5.204, 8.106], [4.64, 11.856, 8.106], [1.092, 0.964, 8.439], [5.036, 7.617, 8.439], [3.882, 0.627, 9.082], [2.314, 7.279, 9.082], [2.202, 5.169, 9.203], [6.146, 11.821, 9.203], [2.566, 3.295, 9.241], [6.509, 9.947, 9.241], [5.3, 3.024, 10.269], [3.891, 9.625, 10.289], [5.609, 1.153, 10.168], [4.088, 7.766, 10.192], [3.999, 5.63, 10.283], [2.423, 12.278, 10.305], [1.251, 5.344, 10.973], [5.192, 12.0, 10.919], [1.646, 1.128, 11.183], [5.634, 7.732, 11.233], [4.932, 4.427, 11.525], [3.322, 11.041, 11.494], [4.465, 0.872, 11.728], [2.925, 7.46, 11.746], [3.283, 3.846, 12.22], [7.275, 10.157, 11.896], [2.862, 0.174, 12.393], [1.326, 6.832, 12.443], [5.829, 3.257, 12.904], [4.134, 9.71, 13.195], [5.248, 5.678, 13.164], [3.638, 12.257, 12.98], [2.141, 5.967, 14.113], [6.304, 12.2, 13.664], [2.137, 2.777, 13.287], [5.96, 10.265, 13.284], [2.389, 0.898, 14.208], [6.472, 8.282, 13.746], [6.49, 1.513, 15.693], [9.324, 1.655, 15.646], [7.696, 4.263, 15.529], [10.581, 4.094, 14.932], [8.718, 6.954, 15.578], [5.903, 6.766, 15.306], [9.458, 9.57, 15.276], [6.792, 9.433, 15.638], [10.498, 12.216, 15.447], [7.711, 12.12, 15.321], [7.347, 0.206, 17.895], [4.6, 0.2, 17.854], [8.388, 2.872, 17.916], [5.634, 2.938, 17.849], [9.506, 5.542, 17.792], [6.741, 5.567, 17.831], [10.457, 8.186, 17.793], [7.724, 8.209, 17.896], [11.412, 10.881, 17.862], [8.656, 10.874, 17.824], [6.503, 1.556, 20.224], [9.259, 1.556, 20.224], [7.529, 4.217, 20.224], [10.285, 4.217, 20.224], [8.555, 6.878, 20.224], [5.799, 6.878, 20.224], [9.581, 9.539, 20.224], [6.825, 9.539, 20.224], [10.608, 12.2, 20.224], [7.852, 12.2, 20.224], [7.368, 0.226, 22.555], [4.611, 0.226, 22.555], [8.394, 2.887, 22.555], [5.638, 2.887, 22.555], [9.42, 5.548, 22.555], [6.664, 5.548, 22.555], [10.446, 8.208, 22.555], [7.69, 8.208, 22.555], [11.472, 10.869, 22.555], [8.716, 10.869, 22.555]]}, "notes_on_the_results": {"warnings": ["The ceramic's top, from which the height is taken, is at its highest O, and 0.34 Å above the bare face's. Of the atoms in its outer 1 Å, 6 of 8 O have risen by 0.16 to 0.48 Å and 1 of 8 O has sunk by 0.12 Å. The rest have kept their heights within 0.1 Å."]}, "run_times": ["search of a film's placings with PET-MAD (96 atoms): 85 s on 16 vCPUs (Intel Xeon).", "r²SCAN+rVV10 relaxation of a slab, 5 runs (40 to 96 atoms): 40 to 603 s each on 16 vCPUs (AMD EPYC, Intel Xeon).", "r²SCAN+rVV10 levels of a slab (96 atoms): 62 s on 16 vCPUs (AMD EPYC)."]}